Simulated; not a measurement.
{"formula": "Na2Ni2TiS4", "space_group": "C2/m", "property": "electric field gradients and quadrupole couplings", "method": {"name": "r²SCAN", "program": "our DFT code", "known_error": "In our tests on 74 crystals, none a known magnet or with a U, 83 quadrupole couplings lay typically 10% from the measured ones, but small ones can be far off, and in four salts with nearly degenerate d orbitals Fe's Mössbauer splittings were mostly 1.6 to 3 times too large."}, "notes": ["The gradients are for atoms at rest. Vzz is the tensor's principal value of largest size. A coupling is the size of eQVzz/h, for the isotope's tabulated quadrupole moment Q (Stone, IAEA, INDC(NDS)-0833, 2021). A site's number counts its element's sites in the structure's order.", "The gradient at Ni is less sure than the known error says. In our repeats of gradients over 0.3 × 10²¹ V/m² that passed our other checks, our DFT code's and VASP's sizes differed by over a quarter at 17 of 48 sites of Ni and 12 of 44 of Ir, against 4% of all others.", "The gradients are those of the magnetic state, whose order, uneven filling of the orbitals or slight distortion can give a site a gradient or an asymmetry that the structure's symmetry forbids. Where it makes a site's atoms differ, the largest is given. An NQR line leaves out the hyperfine field of that order, which would split it.", "The remaining notes are on the crystal's structure and ground state.", "r²SCAN can give a metal moments that are too large, or that the real one lacks, and can choose the wrong order."], "caution": "Some of these results are doubtful; see the notes after them.", "structure": {"cell": {"a": 13.262, "b": 3.547, "c": 6.919, "beta": 110.86}, "sites": [["Na", "4i", 0.1325, 0, 0.5566], ["Ni", "4i", 0.3184, 0, 0.0087], ["Ti", "2a", 0, 0, 0], ["S", "4i", 0.2005, 0, 0.1938], ["S", "4i", 0.4865, 0, 0.2388]], "relaxed_in": "r²SCAN", "starting_structure": "a calculated one from the Alexandria database"}, "values": {"sites": {"Na": {"Vzz_1e21_V_per_m2": -0.45, "asymmetry": 0.28, "Vzz_axis": "at 48° to its shortest bond (to S)", "isotope": "23Na", "quadrupole_coupling_size_MHz": 1.13, "highest_NQR_line_MHz": 0.571}, "Ni": {"Vzz_1e21_V_per_m2": 3.34, "asymmetry": 0.69, "isotope": "61Ni", "quadrupole_coupling_size_MHz": 13.1, "highest_NQR_line_MHz": 7.03}, "Ti": {"Vzz_1e21_V_per_m2": -2.63, "asymmetry": 0.48, "isotope": "49Ti", "quadrupole_coupling_size_MHz": 15.7, "highest_NQR_line_MHz": 3.28}, "S1": {"Vzz_1e21_V_per_m2": -4.1, "asymmetry": 0.19, "isotope": "33S", "quadrupole_coupling_size_MHz": 6.88, "highest_NQR_line_MHz": 3.46}, "S2": {"Vzz_1e21_V_per_m2": -1.76, "asymmetry": 0.54, "isotope": "33S", "quadrupole_coupling_size_MHz": 2.95, "highest_NQR_line_MHz": 1.54}}}, "ground_state": {"method": "r²SCAN", "program": "our DFT code", "energy_above_hull_meV_per_atom": 30, "magnetic_order": "ferrimagnetic", "kind_of_order_is_decided_in_this_method": false}, "notes_on_the_results": {"notes": ["At Ni, Ti, S1 and S2, a coarser mesh of k-points may change the gradient by up to a quarter, or by 0.04 × 10²¹ V/m² where it is small.", "The remaining notes are on the crystal's structure and ground state.", "The magnetic order is undecided, since the lowest states are too close to rank with confidence."]}, "run_times": {"this_property": ["Our DFT code, r²SCAN single point with electric field gradients, 2 runs (9 atoms, spin-polarised): 85 s (2,916 k-points) and 3.0 min (1,323 k-points) on 16 vCPUs."]}}